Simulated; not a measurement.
{"material": "amorphous Ge₁₇In₁₁Te₄₆Se₂₆", "family": "selector and phase-change alloys", "design": {"base": "Te", "second": "Se", "second_percent": 26, "third": "Ge", "third_percent": 17, "fourth": "In", "fourth_percent": 11}, "nominal_atomic_percent": {"Ge": 17.0, "In": 11.0, "Se": 26.0, "Te": 46.0}, "method": "One cell of this glass, which learned potentials quenched from the melt and DFT then relaxed. One cell's values scatter about the glass's. The melts were cooled under a load, which was chosen to bring six trial glasses near their measured densities. So fast a quench leaves more disorder than a real glass has, and the composition may really crystallise or unmix. VASP then calculated the cells in r²SCAN+rVV10 at one k-point, without spin. A cell counts as relaxed if no force is over 0.15 eV/Å. A learned potential proposes how the ions follow a strain or a field, and directions in which it slides are pinned. That can leave one cell's modulus a fifth too high. The moduli are Voigt's averages, an upper bound. Neighbours are counted within 0.4 Å of the sum of their covalent radii but not across four-membered rings, and their means are over the atoms. The mean bond length averages each kind of bond's median. The formation energy is from the elements' crystals and molecules, whose runs had their own cutoff and k-meshes, with no correction. The electrons' responses are plain r²SCAN's. The spectrum is of independent electrons on a finer mesh, with the empty bands raised by HSE06's shift. Tauc's line is fitted where α is 100,000 to 400,000 per cm. The index is at 1550 nm, from that spectrum alone. The index leaves out the defects' absorption, below the Tauc gap or under 0.25 eV in r²SCAN. A nearly gapless cell's index can be a fifth from the others'.", "check_against_measurements": {"summary": "Against measurements on chalcogenide films and glasses, this method's mean error, and its root-mean-square error in a change, were: density 3% low and 4% (32 cases, and 1 with no value); Young's modulus 14% low and 20% (32 cases); index 7% high and 11% (18 cases); dielectric constant κ 4% high and 24% (8 cases, and 2 with no value); Tauc gap 22% low and 29% (27 cases). Over amorphous materials of all sorts, they were 1% high and 2% for 50 bond lengths, and 1% high and 13% for 53 coordination numbers. Between like materials the Tauc gap did no better than predicting no change. There were too few cases to judge dielectric constant κ. No formation energy or thermal conductivity was compared.", "properties": {"density": {"bar": "met", "least_change_taken_as_resolved": "10%"}, "Young's modulus": {"bar": "missed, with an error in a change of 20%, against a bar of 13% and 44% for predicting no change", "least_change_taken_as_resolved": "22%"}, "refractive index": {"bar": "missed, with an error in a change of 11%, against a bar of 3.5% and 22% for predicting no change", "least_change_taken_as_resolved": "13%"}, "mean bond length": {"bar": "missed, with an error in a change of 2.7% among films, against a bar of 2% and 22% for predicting no change", "least_change_taken_as_resolved": "4%"}, "mean coordination number": {"bar": "missed, with an error in a change of 13% (15% among films), against a bar of 10% and 69% for predicting no change", "least_change_taken_as_resolved": "17%"}}, "failed": {"Tauc gap, between like materials": "an error in a change of 29%, against a bar of 9% and 24% for predicting no change"}}, "atoms_in_the_cell": {"Ge": 17, "In": 10, "Se": 26, "Te": 45}, "density_g_per_cm3": 5.159, "youngs_modulus_gpa": 20.003, "mean_coordination": 2.735, "mean_bond_length_angstrom": 2.632, "formation_energy_ev_per_atom": -0.121, "bulk_modulus_gpa": 15.893, "shear_modulus_gpa": 7.752, "failures": [], "structure_from_the_learned_potential": {"cubic_cell_side_angstrom": 14.697, "positions_angstrom": {"Ge": [[10.839, 1.724, 4.15], [0.628, 11.802, 6.103], [1.577, 3.272, 6.827], [2.453, 6.414, 7.21], [7.029, 10.612, 2.761], [6.334, 5.476, 7.985], [11.579, 6.823, 10.272], [11.1, 14.58, 10.367], [4.482, 10.898, 10.683], [8.798, 3.223, 1.608], [1.139, 2.342, 12.485], [7.392, 6.524, 2.379], [12.405, 9.693, 11.142], [12.483, 3.335, 10.294], [12.755, 1.857, 2.566], [10.456, 5.527, 4.051], [5.236, 13.732, 1.236]], "In": [[13.129, 11.759, 8.519], [13.484, 0.478, 6.148], [4.451, 2.807, 14.058], [2.941, 13.726, 13.284], [6.994, 8.603, 12.181], [4.168, 9.724, 14.685], [14.547, 5.585, 3.58], [5.309, 2.257, 7.787], [9.27, 11.302, 10.592], [7.621, 2.766, 5.028]], "Se": [[13.199, 10.772, 6.086], [13.318, 14.396, 11.322], [14.272, 3.543, 1.96], [10.72, 12.769, 8.757], [2.174, 4.598, 8.726], [12.453, 6.562, 4.849], [7.904, 9.239, 9.807], [3.342, 12.243, 0.843], [5.731, 10.879, 12.734], [13.848, 14.668, 3.57], [11.052, 11.123, 12.424], [0.232, 13.623, 7.692], [0.98, 0.575, 14.005], [11.367, 8.9, 9.116], [3.27, 2.946, 11.738], [7.314, 12.854, 1.901], [10.197, 3.619, 5.549], [8.655, 6.94, 4.557], [12.8, 7.586, 12.201], [6.714, 9.213, 0.88], [8.975, 1.144, 2.791], [10.618, 4.746, 1.799], [13.925, 2.985, 6.569], [5.603, 4.315, 6.034], [6.872, 3.964, 2.764], [14.394, 10.742, 10.497]], "Te": [[12.837, 9.2, 3.138], [1.858, 12.281, 3.9], [9.811, 8.872, 0.807], [6.073, 3.824, 9.956], [0.494, 8.072, 7.228], [4.177, 12.858, 7.36], [0.114, 4.678, 12.934], [7.429, 0.72, 6.869], [3.506, 7.04, 1.308], [12.18, 3.89, 12.844], [10.833, 14.453, 5.784], [0.977, 7.935, 2.34], [14.668, 11.248, 14.211], [8.84, 10.205, 6.507], [7.52, 13.456, 10.515], [9.387, 10.779, 3.949], [13.057, 5.355, 8.783], [14.577, 1.6, 10.167], [12.479, 7.986, 0.72], [10.753, 2.005, 8.946], [5.004, 10.322, 4.309], [1.735, 9.164, 13.185], [2.887, 1.104, 7.143], [13.513, 11.833, 1.946], [5.814, 12.944, 5.129], [11.027, 13.054, 1.243], [8.455, 2.996, 13.748], [4.791, 7.585, 7.613], [1.807, 0.319, 3.197], [6.368, 4.886, 14.001], [9.396, 14.556, 12.319], [3.326, 2.934, 1.899], [2.368, 10.243, 7.289], [3.108, 8.569, 10.717], [2.331, 4.957, 4.932], [6.123, 11.041, 8.583], [5.004, 7.124, 3.619], [4.903, 6.749, 11.966], [5.564, 0.201, 13.613], [9.271, 5.562, 10.495], [8.838, 6.187, 7.748], [9.183, 7.341, 13.286], [2.708, 12.777, 10.683], [11.97, 0.757, 0.289], [4.74, 0.775, 3.183]]}}, "structure_relaxed_by_dft": {"cubic_cell_side_angstrom": 14.852, "positions_angstrom": {"Ge": [[11.001, 1.829, 4.31], [0.72, 12.025, 6.203], [1.593, 3.349, 6.911], [2.541, 6.524, 7.261], [7.064, 10.724, 2.79], [6.404, 5.454, 8.153], [11.703, 6.85, 10.401], [11.128, 14.63, 10.406], [4.582, 10.937, 10.73], [8.907, 3.324, 1.772], [1.169, 2.2, 12.631], [7.456, 6.676, 2.54], [12.565, 9.768, 11.212], [12.586, 3.301, 10.416], [12.911, 2.006, 2.732], [10.586, 5.634, 4.198], [5.258, 13.804, 1.181]], "In": [[13.33, 11.934, 8.622], [13.687, 0.507, 6.275], [4.55, 2.757, 14.088], [2.876, 13.745, 13.42], [7.025, 8.652, 12.271], [4.232, 9.767, 14.827], [14.656, 5.806, 3.685], [5.36, 2.223, 7.801], [9.373, 11.276, 10.597], [7.732, 2.831, 5.121]], "Se": [[13.461, 10.97, 6.161], [13.269, 14.506, 11.524], [14.465, 3.667, 2.139], [10.862, 12.812, 8.765], [2.183, 4.721, 8.78], [12.559, 6.656, 5.03], [7.897, 9.244, 9.816], [3.389, 12.305, 0.848], [5.79, 10.925, 12.856], [13.998, 0.047, 3.664], [11.21, 11.277, 12.422], [0.281, 13.802, 7.852], [0.914, 0.467, 14.175], [11.466, 8.921, 9.234], [3.277, 2.732, 11.768], [7.343, 12.905, 1.755], [10.267, 3.707, 5.684], [8.767, 7.035, 4.7], [12.971, 7.654, 12.275], [6.775, 9.217, 0.972], [9.112, 1.238, 2.96], [10.753, 4.834, 1.962], [14.096, 3.046, 6.649], [5.714, 4.363, 6.138], [6.95, 4.06, 2.856], [14.581, 10.776, 10.552]], "Te": [[12.986, 9.509, 3.062], [1.874, 12.607, 3.975], [9.87, 9.104, 0.782], [6.105, 3.717, 10.045], [0.649, 8.261, 7.28], [4.35, 13.08, 7.312], [0.22, 4.591, 13.004], [7.522, 0.722, 6.903], [3.526, 7.149, 1.462], [12.411, 3.992, 12.961], [11.011, 14.678, 5.924], [0.974, 8.151, 2.504], [14.548, 11.369, 14.207], [8.66, 10.075, 6.589], [7.549, 13.396, 10.409], [9.289, 11.117, 4.187], [13.104, 5.316, 8.863], [14.618, 1.498, 10.358], [12.577, 8.319, 0.695], [10.84, 1.979, 9.061], [5.007, 10.467, 4.315], [1.825, 9.188, 13.298], [2.892, 1.147, 7.119], [13.709, 12.211, 1.719], [5.86, 13.137, 4.976], [11.154, 13.408, 1.315], [8.656, 2.947, 14.08], [4.879, 7.615, 7.805], [1.78, 0.47, 3.154], [6.552, 4.771, 13.986], [9.343, 14.578, 12.267], [3.408, 2.941, 1.76], [2.528, 10.458, 7.299], [3.14, 8.538, 10.942], [2.322, 5.036, 5.006], [6.268, 11.065, 8.49], [5.028, 7.298, 3.787], [5.021, 6.703, 11.97], [5.538, 0.088, 13.705], [9.387, 5.603, 10.759], [8.946, 6.08, 8.006], [9.388, 7.647, 13.298], [2.74, 12.802, 10.83], [12.08, 0.983, 0.438], [4.755, 0.714, 3.122]]}}, "run_times": ["melt and quench on a learned NEP in LAMMPS, and an anneal on PET-MAD-S 1.6, 6 runs (98 to 102 atoms): 1,109 to 1,577 s each on 4 vCPUs (AMD EPYC).", "r²SCAN+rVV10 relaxation in VASP, 6 runs (98 to 102 atoms): 630 to 1,327 s each on 16 vCPUs (AMD EPYC, Intel Xeon).", "r²SCAN response to a field in VASP, 4 runs (98 to 102 atoms): 2,803 to 3,778 s each on 16 vCPUs (AMD EPYC, Intel Xeon).", "r²SCAN+rVV10 elastic constants in VASP, 6 runs (98 to 102 atoms): 1,057 to 4,862 s each on 16 vCPUs (AMD EPYC).", "HSE06 levels in VASP, 4 runs (98 to 102 atoms): 203 to 304 s each on 16 vCPUs (AMD EPYC, Intel Xeon).", "r²SCAN optical spectrum in VASP, 4 runs (98 to 102 atoms): 518 to 1,198 s each on 16 vCPUs (AMD EPYC, Intel Xeon).", "r²SCAN+rVV10 force constants in VASP, 3 runs (98 to 102 atoms): 939 to 1,579 s each on 16 vCPUs (AMD EPYC)."]}